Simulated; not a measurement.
{"material": "amorphous Hf₄₀Si₃₄Al₂₆ oxide", "nominal_atomic_percent": {"Al": 9.06, "Hf": 13.94, "O": 65.16, "Si": 11.85}, "how_its_cells_were_made": "The learned potential PET-MAD-S 1.6 cooled 6 melts of about 100 atoms (starting temperature 3900 to 4400 K) at 85 to 98 K/ps, with its pressure corrected to DFT's, to 45% of their starting temperature, and then to 300 K in a few ps. VASP, in r²SCAN+rVV10 without spin, then relaxed each glass's atoms and volume at 0 K. Springs kept the hot anions from pairing. So fast a quench leaves more disorder than a real glass has, and the composition may really crystallise or unmix.", "cell": "Number 3 of 6. One cell's values scatter about the glass's.", "atoms_in_the_cell": {"Al": 10, "Hf": 14, "O": 67, "Si": 12}, "structure": {"method": "A learned potential's quench, last relaxed in r²SCAN+rVV10 by our DFT code.", "cubic_cell_side_angstrom": 11.048, "positions_angstrom": {"Al": [[7.38, 5.37, 4.92], [10.43, 0.09, 1.92], [7.33, 10.59, 2.5], [0.56, 3.41, 6.68], [3.76, 9.22, 7.12], [0.57, 8.21, 1.77], [7.9, 7.14, 7.79], [9.93, 4.31, 1.26], [0.66, 10.81, 10.73], [5.5, 8.29, 1.52]], "Hf": [[8.51, 1.77, 10.83], [0.7, 11.03, 7.13], [4.79, 10.5, 4.31], [6.61, 4.94, 0.1], [9.13, 2.08, 3.87], [9.42, 4.64, 9.14], [7.86, 8.37, 5.1], [6.12, 2.57, 5.23], [5.81, 2.05, 1.77], [5.56, 5.09, 7.88], [3.17, 7.84, 3.84], [8.22, 7.14, 1.8], [3.54, 1.58, 7.3], [0.27, 7.82, 5.23]], "O": [[2.18, 6.89, 5.44], [0.83, 10.03, 9.13], [10.73, 4.95, 2.74], [1.54, 7.13, 0.84], [1.47, 1.91, 7.25], [1.22, 8.23, 3.44], [2.86, 10.68, 3.69], [7.32, 4.69, 9.2], [8.08, 1.9, 5.94], [3.08, 3.21, 10.75], [9.95, 7.85, 1.87], [10.29, 3.72, 7.72], [5.71, 0.26, 2.8], [5.11, 0.83, 5.81], [9.61, 3.4, 10.78], [8.71, 4.3, 4.4], [5.99, 6.54, 1.82], [5.09, 8.3, 10.88], [2.25, 5.47, 9.88], [6.81, 9.8, 4.35], [6.25, 7.08, 8.57], [7.14, 8.95, 1.79], [10.87, 3.31, 4.98], [7.18, 2.28, 3.53], [10.78, 5.42, 10.85], [3.95, 1.24, 9.15], [4.5, 8.86, 2.78], [6.89, 2.96, 0.22], [4.02, 3.81, 8.38], [0.53, 9.88, 1.2], [5.26, 4.19, 1.63], [2.76, 4.53, 4.55], [10.14, 0.52, 0.18], [5.32, 9.59, 7.67], [4.06, 8.82, 5.4], [9.01, 0.09, 3.02], [2.82, 10.76, 7.01], [7.87, 8.83, 7.16], [7.41, 7.02, 10.84], [2.81, 8.3, 8.23], [8.4, 2.1, 8.85], [7.41, 6.57, 6.21], [9.5, 2.69, 2.09], [9.3, 6.47, 8.42], [2.21, 1.94, 4.64], [5.93, 4.88, 4.06], [3.83, 6.2, 3.05], [4.38, 1.25, 0.73], [0.61, 7.43, 9.47], [1.91, 0.89, 10.79], [7.37, 0.69, 1.08], [0.49, 0.97, 2.93], [4.21, 5.83, 6.59], [8.33, 5.18, 1.28], [4.57, 2.57, 3.57], [0.7, 10.85, 5.19], [9.9, 0.58, 7.31], [0.54, 8.77, 7.04], [7.25, 0.26, 7.69], [10.57, 6.03, 5.18], [7.82, 6.83, 3.78], [1.71, 4.69, 6.88], [6.59, 4.13, 6.42], [9.69, 8.81, 4.85], [4.87, 5.29, 10.09], [4.15, 3.06, 5.98], [7.15, 9.33, 9.53]], "Si": [[3.33, 1.59, 10.63], [6.84, 9.82, 8.01], [6.37, 7.96, 9.99], [3.36, 3.05, 4.53], [1.06, 6.32, 10.59], [1.26, 8.52, 8.52], [5.19, 5.4, 2.72], [1.58, 0.55, 4.03], [2.77, 5.44, 5.96], [3.48, 4.44, 9.81], [10.31, 4.72, 4.27], [8.46, 1.31, 7.43]]}}, "density": {"method": "The volume that VASP's r²SCAN+rVV10 gave after the learned potential's quench.", "known_error": "It was 4% from the measured density (root mean square) in 45 oxide glasses and dense films.", "g_per_cm3": 5.14}, "thermal_conductivity": {"method": "Calculated by the harmonic theory of Allen and Feldman, in r²SCAN+rVV10 without spin, by our plane-wave PAW DFT code. That relaxed the cell's atoms again at its volume, to 0.003 eV/Å, and found its force constants by perturbation theory, at 500 eV and Γ. They were interpolated to 4×4×4 wavevectors, with the long-ranged forces of the Born charges. A mode's diffusivity sums its couplings to the others by the heat flux, and we gave that sum's delta function a Gaussian's standard deviation of 1.3 meV, which is four spacings of the lower half of the modes. The modes have Bose–Einstein statistics, and the structure is frozen at every temperature. Anharmonicity, the long free paths of sound waves, any electrons' heat and a film's interfaces are left out.", "known_error": "It usually reads low, and it failed its check on films. For about 55 bulk oxide glasses at room temperature, it gave a median 0.8 of the measured value, and 0.65 to 1.1 for eight in ten. About a quarter of those were measured as diffusivities, which we multiplied by our own heat capacities. For 19 oxide and nitride films the median was 0.8 too, but that range was 0.5 to 1.6, and it predicted the changes between one laboratory's films no better than assuming none. In–Zn and In–Ga–Zn oxides read 0.45 to 0.75, and no oxide of Hf or Zr could be checked. Other temperatures are nearly unchecked, and the cold values can be much lower still, as Si₃N₄'s was at 100 K.", "at_300_k_w_per_m_k": 0.72, "along_x_y_and_z_at_300_k_w_per_m_k": [0.668, 0.783, 0.709], "by_temperature_w_per_m_k": {"100 K": 0.366, "150 K": 0.497, "200 K": 0.594, "250 K": 0.666, "300 K": 0.72, "400 K": 0.792, "500 K": 0.836, "600 K": 0.864}}, "dielectric_response": {"method": "Perturbation theory in r²SCAN+rVV10 by our DFT code, on a shifted 2×2×2 mesh, with the ions' part from the harmonic modes at Γ. One soft mode can dominate that part in a cell.", "known_error": "These weren't themselves checked against measurements. In 356 oxide cells both constants were a median 2% above those of a method in VASP, whose static constant erred by about 25% against measured oxides. That one was 1.6 to 1.8 times too high for five of nine films with much La or Zr, and only 0.4 to 0.6 of the four highest measured constants, those of Nb₂O₅, SrTa₂O₆, LaLuO₃ and a bismuth borate.", "electronic_dielectric_constant": 3.04, "static_dielectric_constant": 9.45, "mean_born_charges_e": {"Al": 2.86, "Hf": 4.51, "O": -1.98, "Si": 3.39}}, "run_times": ["r²SCAN+rVV10 relaxation, perturbation theory with a field and Allen–Feldman sums in our DFT code (103 atoms): 607 s on 16 vCPUs (AMD EPYC)."]}